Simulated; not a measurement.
{"formula": "LiCaYBr6", "space_group": "P-31c", "property": "point defect", "of": {"defect": "Zr on Y's site"}, "method": {"name": "r²SCAN+rVV10 supercell at one k-point, searched from several starting structures in PBEsol, corrected for its size, and set against HSE06's band edges", "program": "VASP 6.6.1, with our DFT code for the band edges and the permittivity, and pydefect 0.10.1 for the correction"}, "notes": ["Charges from +1 to −1 were calculated, in a supercell of 54 atoms whose images lie 12.0 Å apart. There, at one mean-value k-point, away from Γ, VASP relaxed ten defect structures with PBEsol, and then, with r²SCAN+rVV10, the best at each charge that the defect held. A relaxation stops, often at its first step in the second functional, once it is predicted to gain under 4 meV more in the first or 8 meV in the second, and that gain is counted. One that runs out of steps may have up to 50 meV left. The size correction (after Kumagai and Oba) uses a static permittivity of 8.3 to 8.7 by axis.", "Where Zr has a partly filled d or f shell, its levels are less sure, since r²SCAN misplaces such a shell.", "Each charge's spin was chosen at a k-point that splits degenerate levels, and in PBEsol unless another came close there, so a higher one may be the true one. Only the nearest neighbours are listed, so longer bonds may be left out. HSE06 often makes so wide a gap too narrow, by a few tenths of an eV or, in the widest, by over 2 eV, so levels may lie further from one edge or both than is given, and one just inside the true gap may be missed. The edges' error also passes into the formation energies of charged states, and of those with a shallow or localised carrier.", "The remaining notes are on the crystal's structure and ground state.", "The gap of a halide in r²SCAN+rVV10 is typically 25 to 35% too narrow, by our tests."], "structure": {"cell": {"a": 6.932, "c": 12.756}, "sites": [["Li", "2c", "1/3", "2/3", 0.25], ["Ca", "2b", 0, 0, 0], ["Y", "2d", "2/3", "1/3", 0.25], ["Br", "12i", 0.0074, 0.3499, 0.127]], "relaxed_in": "r²SCAN+rVV10", "starting_structure": "a calculated one from the Alexandria database"}, "values": {"host_band_gap_eV": 5.22, "stable_charges": [1, 0, -1], "transition_levels": [{"charges": "+1/0", "above_valence_band_eV": 3.03, "below_conduction_band_eV": 2.18}, {"charges": "0/-1", "above_valence_band_eV": 4.36, "below_conduction_band_eV": 0.86}], "formation_energy_with_fermi_level_at_valence_band_top_eV": {"+1": -2.45, "0": 0.58, "-1": 4.94}, "formation_energy_with_fermi_level_in_mid_gap_eV": 0.16, "growth_for_these_energies": {"favours_the_defect": "most", "chemical_potentials_from_elements_at_0_K_eV": {"Zr": -1.0, "Y": -3.18}, "in_equilibrium_with": ["the phases into which the crystal would decompose, in its place", "solid YBr₃ (structure by analogy)", "solid ZrBr₃"]}, "unpaired_electrons": {"+1": 0, "0": 1, "-1": 2}, "capture_of_a_carrier": {"charge_before": 0, "captures": "hole", "zero_phonon_line_eV": 3.03, "relaxation_energy_eV": 0.66, "mean_phonon_energy_meV": 26, "huang_rhys_factor": 25.6, "classical_barrier_to_nonradiative_capture_eV": 2.14, "emission_peak_if_radiative_eV": 2.38, "emission_width_at_300_K_eV": 0.45}}, "ground_state": {"method": "r²SCAN+rVV10", "program": "our DFT code", "energy_above_hull_meV_per_atom": 9, "magnetic_order": "none"}, "notes_on_the_results": {"notes": ["Aligned by the mean electrostatic potential, HSE06's valence-band top lies 0.45 eV below r²SCAN+rVV10's, and its conduction-band bottom 0.31 eV above r²SCAN+rVV10's, whose gap is 4.46 eV with the supercell's settings. Unless it is said below, a deep level stays put while those edges move, so its depth changes by that edge's shift.", "At a charge of +1, it has 6 Br at 2.64 Å, where Y had 6 Br at 2.79 Å. At a charge of 0, with one unpaired electron and 96% of the atoms' spin on one Zr, it has 6 Br at 2.71 to 2.74 Å, where Y had 6 Br at 2.79 Å. At a charge of −1, with two unpaired electrons and 95% of the atoms' spin on one Zr, it has 6 Br at 2.82 Å, where Y had 6 Br at 2.79 Å.", "These energies put the crystal 9 meV per atom above its competing phases of other formulas, which is within the functional's error, so it is taken as level with them, which narrows the chemical potentials' range or fixes them.", "At a charge of 0 the defect can capture a hole from the valence-band top, which frees 3.03 eV. The atoms then move, by 2.9 amu^½ Å in mass-weighted distance, and give 0.66 eV to phonons, so the emission peaks at 2.38 eV. Of that relaxation, 0.29 eV is the correction for the cell's size, mostly for the ions' polarisation beyond it. The motion and its forces are only those within the cell. By the forces that set off that motion, the phonons' mean energy is 26 meV, and so the Huang–Rhys factor is 26. That makes the band 0.31 eV wide at half its height in the cold, and 0.45 eV at 300 K. The two states' parabolas cross 2.1 eV up, which is the classical barrier to capture without light. Any error in HSE06's gap passes into these energies. Stiff modes rule the phonons' mean energy, so the Huang–Rhys factor is a lower bound. The hole is taken from its band's edge, though by this method it first traps itself in this crystal, by 0.63 eV, which would lower the zero-phonon line by as much. In our tests in GaN, this method's emission peaks were 0.15 to 0.9 eV too low.", "Br₂ is taken as no richer than at 1000 K and 1 bar, and all else is at 0 K. With the Fermi level less than 2.45 eV above the valence-band top, or less than 0.28 eV below the conduction-band bottom, its energy is below zero, so it would form until it had pushed the Fermi level back."], "on_the_method": {"known_error": "Twenty donors' levels were 0.15 eV from measured ones on average, but the seven deeper than 0.1 eV were 0.4 off and the worst 1.4; formation energies were 0.5 eV off for Schottky and Frenkel pairs, nearly all in halides, and a like calculation of neutral oxygen vacancies was 0.8 eV off."}}, "run_times": {"this_property": ["Our DFT code, r²SCAN single point, 2 runs (18 atoms): 13 s (32 k-points) and 17 s (75 k-points) on 4 vCPUs (Intel Xeon).", "Our DFT code, r²SCAN single point with band energies (18 atoms, 32 k-points, bands at 25 k-points): 7 s on 16 vCPUs (Intel Xeon).", "Our DFT code, r²SCAN single point with band energies, 2 runs (18 atoms): 18 s (48 k-points, bands at 4 k-points) and 19 s (32 k-points, bands at 9 k-points) on 4 vCPUs (Intel Xeon).", "Our DFT code, HSE06 single point (18 atoms, 12 k-points): 29 s on 16 vCPUs (Intel Xeon).", "Our DFT code, r²SCAN DFPT Γ-point phonons, permittivity and Born charges with their ground state (18 atoms, 32 k-points, further k-points of its own for the field's response): 39 s on 16 vCPUs (Intel Xeon).", "pydefect, finite-size charge corrections, 12 runs: 2 to 4 s each on 4 vCPUs (Intel Xeon), summing to 31 s.", "Its runs, timed or not, include those on the perfect crystal, and any on an element, but not those behind its hull of competing phases."]}}